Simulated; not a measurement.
{"formula": "Cu3VTe3S", "space_group": "R3m", "property": "point defect", "of": {"defect": "N on Te's site"}, "method": {"name": "r²SCAN supercell at one k-point, searched from several starting structures in PBEsol, corrected for its size, and set against HSE06's band edges", "program": "VASP 6.6.1, with our DFT code for the band edges and the permittivity, and pydefect 0.10.1 for the correction", "known_error": "Twenty-four acceptors' levels were 0.26 eV from measured ones on average, and mostly too deep; formation energies were 0.5 eV off for Schottky and Frenkel pairs, nearly all in halides, and a like calculation of neutral oxygen vacancies was 0.8 eV off."}, "notes": ["Charges from +1 to −1 were calculated, in a supercell of 48 atoms whose images lie 9.9 Å apart. There, at one mean-value k-point, away from Γ, VASP relaxed nine defect structures with PBEsol, and then, with r²SCAN, the best at each charge that the defect held. A relaxation stops, often at its first step in the second functional, once it is predicted to gain under 4 meV more in the first or 8 meV in the second, and that gain is counted. One that runs out of steps may have up to 50 meV left. The size correction (after Kumagai and Oba) uses a static permittivity of 9.6 to 10.3 by axis.", "N₂ is taken as no richer than at 1000 K and 1 bar, and all else is at 0 K.", "Only the nearest neighbours are listed, so longer bonds may be left out.", "The remaining notes are on the crystal's structure and ground state.", "r²SCAN puts Cu's and Ag's filled d levels too high, so such a compound's gap is typically 0.6 to 1.1 eV too narrow, and can close."], "values": {"host_band_gap_eV": 1.05, "stable_charges": [0, -1], "transition_levels": [{"charges": "0/-1", "above_valence_band_eV": 0.06, "below_conduction_band_eV": 0.99, "kind": "shallow acceptor"}], "formation_energy_with_fermi_level_at_valence_band_top_eV": {"+1": 3.01, "0": 2.46, "-1": 2.51}, "formation_energy_with_fermi_level_in_mid_gap_eV": 1.99, "growth_for_these_energies": {"favours_the_defect": "most", "chemical_potentials_from_elements_at_0_K_eV": {"N": -1.03, "Te": -0.13}, "in_equilibrium_with": ["N₂ gas at 1000 K and 1 bar", "solid Cu₃VTe₄ from the Materials Project", "solid Cu₃VTeS₃ from our own calculations", "solid Cu₇Te₄ from OQMD", "solid V₃S₄ from the Materials Project"]}}, "structure": {"cell": {"a": 8.055, "c": 10.308}, "sites": [["Cu", "9b", 0.1599, 0.8401, 0], ["V", "3a", 0, 0, 0.1677], ["Te", "9b", 0.1727, 0.8273, 0.2496], ["S", "3a", 0, 0, 0.9538]], "relaxed_in": "r²SCAN", "starting_structure": "a calculated one, made by putting other elements into a structure from the Materials Project or the Crystallography Open Database and relaxing it with the learned potential PET-OMat"}, "ground_state": {"method": "r²SCAN", "program": "our DFT code", "energy_above_hull_meV_per_atom": 3, "magnetic_order": "none"}, "notes_on_the_results": {"notes": ["Aligned by the mean electrostatic potential, HSE06's valence-band top lies 0.32 eV below r²SCAN's, and its conduction-band bottom 0.13 eV above r²SCAN's, whose gap is 0.59 eV with the supercell's settings. These values leave out spin–orbit coupling, which narrows the ground state's gap by 0.04 eV. Unless it is said below, a deep level stays put while those edges move, so its depth changes by that edge's shift.", "The level (0/−1) is shallow: no deeper state of its hole was found by a search that began in PBEsol, and a hydrogen-like model with a calculated band mass of 0.41 free-electron masses binds it by roughly 0.055 eV. No positive state was found to be stable in the gap (though the crossing (+1/−1) lies only 0.25 eV inside the valence band).", "At a charge of −1, it has 1 V at 1.73 Å and 3 Cu at 2.05 Å, where Te had 1 V at 2.55 Å and 3 Cu at 2.57 Å, and lies 0.8 Å off the site.", "At a charge of +1 it or the atoms near it can rearrange, but the best such structure that was found misses being stable by 0.55 eV where it comes nearest: it has 1 V at 1.69 Å and 2 Cu at 1.97 Å, where Te had 1 V at 2.55 Å and 3 Cu at 2.57 Å (of which 1 Cu is now 3.09 Å away), and lies 0.9 Å off the site.", "These energies put the crystal 3 meV per atom above its competing phases of other formulas, which is within the functional's error, so it is taken as level with them, which narrows the chemical potentials' range or fixes them."]}, "run_times": {"this_property": ["Our DFT code, HSE06 single point with band energies (8 atoms, 108 k-points, bands at 5 k-points): 1.9 min on 16 vCPUs (Intel Xeon).", "Our DFT code, HSE06 single point (8 atoms, 108 k-points): 52 s on 16 vCPUs (Intel Xeon).", "Our DFT code, r²SCAN single point with band energies (8 atoms, 108 k-points, bands at 4 k-points): 13 s on 4 vCPUs (Intel Xeon).", "Our DFT code, r²SCAN DFPT Γ-point phonons, permittivity and Born charges with their ground state (8 atoms, 112 k-points, 250-point k-mesh for the density and further k-points of its own for the field's response): 66 s on 16 vCPUs (AMD EPYC).", "pydefect, finite-size charge corrections, 8 runs: 2 to 4 s each on 4 vCPUs, summing to 22 s.", "Its runs, timed or not, include those on the perfect crystal, and any on an element, but not those behind its hull of competing phases."]}}